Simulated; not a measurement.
{"formula": "ZrTiMoRh", "space_group": "P4mm", "property": "orbital make-up of the electronic states", "method": {"name": "r²SCAN, with Löwdin's projections of the states", "program": "our DFT code", "known_error": "In our tests on 61 crystals, our DFT code and VASP agreed within 0.05 eV on a centre and 1 point on a share nine times in ten, but another choice of orbitals often changes a share by 10 to 60% of itself, and typically moves a centre by 0.1 eV, or by 0.3 for an early metal's d and 0.7 for a metal's p."}, "notes": ["Our DFT code projects the states on free atoms' orbitals, made orthogonal by Löwdin's method, and our own script averages over energy, so counts and shares are approximate.", "A shell's centre is the mean energy of the middle 80% of its filled states, over all its element's atoms, and its marks are the means around their 10% and 90% points. Its count includes its share of the bonds, so a formally empty shell has one too.", "Energies are from the Fermi level, and states are counted down to −12 eV, or −17 for Zr 4d, Ti 3d and Mo 4d. A shell may have gaps between its marks, so its centre is a mean and needn't be a level. Weight in a distant band can pull a mark far out, and the centre too.", "Densities of states are of both spins, and are converged to about 5%, except beside narrow peaks and in dips. Those at the Fermi level are averaged over about 0.1 eV, so beside a steep edge they take in its tail.", "The rest of the states lies in shells that aren't named, such as most elements' outer s, or in no orbital, as between the atoms. Most metals' empty p shells aren't projected on, so their neighbours' counts and shares take in part of that weight."], "structure": {"cell": {"a": 3.209, "c": 6.461}, "sites": [["Zr", "1a", 0, 0, 0], ["Ti", "1a", 0, 0, 0.496], ["Mo", "1b", 0.5, 0.5, 0.266], ["Rh", "1b", 0.5, 0.5, 0.741]], "relaxed_in": "r²SCAN", "starting_structure": "a calculated one from the Alexandria database"}, "values": {"filled_shells": {"Zr 4d": {"electrons_per_atom": 3.0, "centre_eV": -2.22, "lower_mark_eV": -4.0, "upper_mark_eV": -0.5}, "Ti 3d": {"electrons_per_atom": 2.7, "centre_eV": -1.78, "lower_mark_eV": -3.7, "upper_mark_eV": -0.4}, "Mo 4d": {"electrons_per_atom": 5.4, "centre_eV": -1.67, "lower_mark_eV": -3.4, "upper_mark_eV": -0.5}, "Rh 4d": {"electrons_per_atom": 8.3, "centre_eV": -2.97, "lower_mark_eV": -4.1, "upper_mark_eV": -1.3}}, "states_at_the_fermi_level_per_eV_per_atom": 0.85, "mean_states_per_eV_per_atom_in_ranges_from_the_fermi_level": {"−1.5 to 0 eV": 1.13, "−0.3 to 0 eV": 0.82, "0 to 0.3 eV": 0.71, "0 to 1.5 eV": 0.76}, "shares_at_the_fermi_level_percent": {"Mo 4d": 35, "Ti 3d": 21, "Rh 4d": 17, "Zr 4d": 14, "the rest": 13}, "states_at_the_fermi_level_per_eV_per_atom_of_its_element": {"Zr 4d": 0.48, "Ti 3d": 0.7, "Mo 4d": 1.19, "Rh 4d": 0.58}}, "ground_state": {"method": "r²SCAN", "program": "our DFT code", "energy_above_hull_meV_per_atom": 74, "magnetic_order": "none"}, "notes_on_the_results": {"notes": ["Within 1.5 eV of the Fermi level the density of states, per eV and atom and averaged over about 0.1 eV, is highest (1.41) at −0.80 eV. Within 1.5 eV of the Fermi level it is lowest (0.35) at +0.40 eV."]}, "run_times": {"this_property": ["Our DFT code, r²SCAN single point with density of states (4 atoms, 726 k-points, 4,000-point k-mesh for the density of states): 33 s on 4 vCPUs (AMD EPYC)."]}}